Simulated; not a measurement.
{"formula": "SrLa3Pd8", "space_group": "R3m", "property": "optical response and colour of a metal", "method": {"name": "r²SCAN", "program": "dft", "known_error": "In our tests on 21 metals, its reflectance near 633 nm missed the measured one by 4 percentage points in the median, but by 19 to 28 in copper, TiN and AuAl₂, and in an earlier test by 38 in VN."}, "notes": ["The spectrum is that of independent particles, without local fields or spin–orbit coupling. The free electrons' damping isn't calculated, but taken as 0.1 eV. The transitions between bands are smeared by 0.1 eV, and their lifetimes, which would smooth peaks and dips, are left out.", "A reflectance is a flat surface's at normal incidence, and the colour is that of its mirror reflection in daylight. They and ε are means over polarisations. The film is free-standing and has that mean ε, and the sunlight is AM1.5G. The sphere is far smaller than the wavelength, and a value for a range is a mean over photon energy. The dip is the lowest clear local minimum from 390 to 750 nm, and its place is only rough.", "r²SCAN misplaces the f levels of La, so the transitions from or to them are unreliable.", "The lowest plasmon is taken as the first energy at which ε₁ rises through zero with an ε₂ under 2, or under 5 if that zero is sharp. The strongest peak of energy loss can lie far higher. Over 8 eV ε₁ often grazes zero, so the plasmon can be many eV wide, and another zero could have counted. Its energy hasn't been tested against measurement."], "values": {"unscreened_plasma_energy_of_free_electrons_eV": 3.27, "polarisation_of_plasmon_and_onset": "none, as they are those of the mean ε", "lowest_plasmon_eV": 9.11, "interband_onset_eV": null, "reflectance_percent": {"450 nm": 50, "550 nm": 50, "633 nm": 52, "650 nm": 51}, "permittivity_at_633_nm": {"ε1": 2.2, "ε2": 20}, "dip_in_reflectance": {"wavelength_nm": 510, "reflectance_percent": 48}, "interband_ε2": {"0.5 eV": 31, "0.75 eV": 38, "1 eV": 50, "1.25 eV": 34, "1.5 eV": 22, "2 eV": 20, "3 eV": 18, "5 eV": 8.2}, "colour_CIELAB": {"L*": 76, "a*": 3, "b*": 0, "C*": 3}, "sunlight_absorbed_by_an_opaque_piece_percent": 43, "daylight_through_a_10_nm_film_percent": 25, "width_of_hyperbolic_range_eV": 0.0, "absorption_of_a_small_sphere_in_water_um2_per_um3": {"400 to 700 nm": 14, "700 to 1350 nm": 5.3}, "mean_interband_ε2_from_800_to_2500_nm": 36}, "structure": {"cell": {"a": 5.542, "c": 27.108}, "sites": [["Sr", "3a", 0, 0, 0], ["La", "3a", 0, 0, 0.1244], ["La", "3a", 0, 0, 0.501], ["La", "3a", 0, 0, 0.627], ["Pd", "3a", 0, 0, 0.3132], ["Pd", "3a", 0, 0, 0.8131], ["Pd", "9b", 0.166, 0.834, 0.3972], ["Pd", "9b", 0.1673, 0.8327, 0.8956]], "relaxed_in": "r²SCAN", "starting_structure": "a guess, made by putting other elements into a known structure and scaling its cell"}, "ground_state": {"method": "r²SCAN", "program": "dft", "energy_above_hull_meV_per_atom": 36, "magnetic_order": "none"}, "notes_on_the_results": {"notes": ["The free electrons' plasma energy is 3.27 eV (3.2 across c and 3.3 along c). The mean ε₁ first rises through zero at 0.56 eV, but with an ε₂ of 35 that is too damped to count as a plasmon. The lowest zero that is sharp, or has little loss, is the plasmon at 9.11 eV.", "Up to 8 eV, the mean ε₂ of the transitions between bands has a local peak of 51 at 1.0 eV. It is already over 1 at 0.3 eV, the lowest energy that is looked at, so no onset is given. A clear window, in which it stays under 1 just above the plasmon, is looked for only where the plasmon lies under 5 eV.", "The absorption of a small sphere of it in water has no strong, clear peak between 0.5 and 5 eV, but rises to 64 μm² per μm³ by 5 eV. The sphere's plasmon needs ε₁ near −3.5 and a small ε₂.", "From 2.06 eV to 2.14 eV, ε₁ is negative for one polarisation and positive for another, and that is the widest of several such stretches. But to count as hyperbolic it has to be larger in size than ε₂ in both, and no such range is 0.05 eV wide. Within that stretch it comes nearest at 2.08 eV, where ε is 0.64 + 19i across c and −0.27 + 19i along c."]}, "run_times": {"this_property": ["r²SCAN single point with independent-particle optics (12 atoms, 256 k-points, 245 bands, k·p interpolation between the k-points): 5.5 min on 4 vCPUs (Intel Xeon)."]}}